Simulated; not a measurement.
{"formula": "Li7TaO6", "space_group": "R3", "property": "point defect", "of": {"defect": "Ti on Ta's site"}, "method": {"name": "r²SCAN supercell at one k-point, searched from several starting structures in PBEsol, corrected for its size, and set against HSE06's band edges", "program": "VASP 6.6.1, with our DFT code for the band edges and the permittivity, and pydefect 0.10.1 for the correction", "known_error": "Twenty-four acceptors' levels were 0.26 eV from measured ones on average, and mostly too deep, and localised holes were up to 0.8 eV too deep; formation energies were 0.5 eV off for Schottky and Frenkel pairs, nearly all in halides, and a like calculation of neutral oxygen vacancies was 0.8 eV off."}, "notes": ["Charges from +1 to −2 were calculated, in a supercell of 84 atoms whose images lie 9.7 Å apart. There, at one mean-value k-point, away from Γ, VASP relaxed ten defect structures with PBEsol, and then, with r²SCAN, the best at each charge that the defect held. A relaxation stops, often at its first step in the second functional, once it is predicted to gain under 4 meV more in the first or 8 meV in the second, and that gain is counted. One that runs out of steps may have up to 50 meV left. The size correction (after Kumagai and Oba) uses a static permittivity of 11.4 to 14.2 by axis.", "The remaining notes are on the crystal's structure and ground state.", "In a wide-gap oxide of Ti, V, Nb, Ta, Mo or W, the gap in r²SCAN is typically 0 to 15% below the measured edge of absorption, by our tests."], "caution": "Some of these results are doubtful; see the notes after them.", "structure": {"cell": {"a": 5.516, "c": 14.574}, "sites": [["Li", "3a", 0, 0, 0], ["Li", "9b", 0.0059, 0.3893, 0.4619], ["Li", "9b", 0.0163, 0.7291, 0.564], ["Ta", "3a", 0, 0, 0.3475], ["O", "9b", 0.0487, 0.6766, 0.0949], ["O", "9b", 0.0555, 0.3539, 0.932]], "relaxed_in": "r²SCAN", "starting_structure": "a calculated one from the Materials Project"}, "values": {"host_band_gap_eV": 6.1, "stable_charges": [1, 0, -1, -2], "transition_levels": [{"charges": "+1/0", "above_valence_band_eV": null, "below_conduction_band_eV": null}, {"charges": "0/-1", "above_valence_band_eV": 1.82, "below_conduction_band_eV": 4.28, "kind": "hole localised at the defect"}, {"charges": "-1/-2", "above_valence_band_eV": 5.88, "below_conduction_band_eV": 0.22}], "formation_energy_with_fermi_level_at_valence_band_top_eV": {"+1": null, "0": 0.95, "-1": 2.77, "-2": 8.64}, "formation_energy_with_fermi_level_in_mid_gap_eV": -0.28, "growth_for_these_energies": {"favours_the_defect": "most", "chemical_potentials_from_elements_at_0_K_eV": {"Ti": -9.18, "Ta": -10.21}, "in_equilibrium_with": ["the phases into which the crystal would decompose, in its place", "O₂ gas at 1000 K and 1 bar", "solid Li₂O from the Materials Project", "solid Li₄TiO₄ from the Materials Project"]}, "unpaired_electrons": {"+1": 2, "0": 1, "-1": 0, "-2": 1}, "capture_of_a_carrier": {"charge_before": 0, "captures": "electron", "zero_phonon_line_eV": 4.28, "relaxation_energy_eV": 1.39, "mean_phonon_energy_meV": 68, "huang_rhys_factor": 20.3, "classical_barrier_to_nonradiative_capture_eV": 1.51, "emission_peak_if_radiative_eV": 2.89, "emission_width_at_300_K_eV": 0.78}}, "ground_state": {"method": "r²SCAN", "program": "our DFT code", "energy_above_hull_meV_per_atom": 35, "magnetic_order": "none"}, "notes_on_the_results": {"notes": ["Aligned by the mean electrostatic potential, HSE06's valence-band top lies 0.77 eV below r²SCAN's, and its conduction-band bottom 0.32 eV above r²SCAN's, whose gap is 5.01 eV with the supercell's settings. These values leave out spin–orbit coupling, which narrows the ground state's gap by 0.05 eV. Unless it is said below, a deep level stays put while those edges move, so its depth changes by that edge's shift.", "At the level (0/−1) the hole is localised on a pair of O that were 2.73 Å apart. Its energy is taken from the orbital that it empties, in the distorted cell with that orbital filled, since r²SCAN would spread it out, and moves with the valence-band top from r²SCAN to HSE06.", "At a charge of −1, it has 6 O at 1.96 to 2.04 Å, where Ta had 6 O at 1.98 to 2.03 Å. At a charge of −2, with one unpaired electron and 90% of the atoms' spin on one Ti, it has 6 O at 2.01 to 2.14 Å, where Ta had 6 O at 1.98 to 2.03 Å. At a charge of +1, with two unpaired electrons and 66% of the atoms' spin on three O, it has 6 O at 1.86 to 2.13 Å, where Ta had 6 O at 1.98 to 2.03 Å. At a charge of 0 the defect has the localised hole. It is shared by two O, which close from 2.73 to 2.41 Å and hold 56% and 29% of its orbital.", "These energies put the crystal 35 meV per atom above its competing phases of other formulas, so it is taken as level with them, which narrows the chemical potentials' range or fixes them.", "At a charge of 0 the defect can capture an electron from the conduction-band bottom, which frees 4.28 eV. The atoms then move, by 3.3 amu^½ Å in mass-weighted distance, and give 1.39 eV to phonons, so the emission peaks at 2.89 eV. Of that relaxation, 0.46 eV is the correction for the cell's size, mostly for the ions' polarisation beyond it. The motion and its forces are only those within the cell. By the forces that set off that motion, the phonons' mean energy is 68 meV, and so the Huang–Rhys factor is 20. That makes the band 0.73 eV wide at half its height in the cold, and 0.78 eV at 300 K. The two states' parabolas cross 1.5 eV up, which is the classical barrier to capture without light. Any error in HSE06's gap passes into these energies. Stiff modes rule the phonons' mean energy, so the Huang–Rhys factor is a lower bound. The electron is taken from its band's edge, though by this method it first traps itself in this crystal, by 0.88 eV, which would lower the zero-phonon line by as much. In our tests in GaN, this method's emission peaks were 0.15 to 0.9 eV too low.", "Where Ti has a partly filled d or f shell, its levels are less sure, since r²SCAN misplaces such a shell. That near the conduction-band bottom, and at so high a charge, (−1/−2) may not lie in the gap at all, given the error of the correction for the cell's size.", "At a charge of +1 the second hole comes out 1.69 eV less deep than the first, but from plain r²SCAN, which tends to spread such carriers. So that charge may well lie lower, and its energy and levels aren't settled. By this method a hole also traps itself in the perfect crystal, by 0.92 eV, so no more than the rest of its depth binds it to the defect.", "These numbers aren't settled, and are only for information. With the Fermi level at the valence-band top, the formation energy came out at 0.82 eV at a charge of +1. Counted from the valence-band top, the runs put the level (+1/0) at 0.12 eV.", "O₂ is taken as no richer than at 1000 K and 1 bar, and all else is at 0 K. With the Fermi level less than 3.33 eV below the conduction-band bottom its energy is below zero, so it would form until it had pushed the Fermi level back.", "The level (−1/−2) lies inside r²SCAN's own conduction band, and would leave the gap if it moved with that edge to HSE06's. By this method, the last electron at a charge of −2 is bound hardly more deeply, if at all, than one that traps itself in the perfect crystal, which gains 0.88 eV with its self-interaction avoided. So it may belong or pass to the host, and that charge may not be stable. Each charge's spin was chosen in PBEsol, at a k-point that splits degenerate levels, so a higher one may be the true one. Only the nearest neighbours are listed, so longer bonds may be left out. In such a compound of Ta, HSE06's gap may be too wide as well as too narrow, and the levels' depths err with it. The edges' error also passes into the formation energies of charged states, and of those with a shallow or localised carrier."]}, "run_times": {"this_property": ["Our DFT code, HSE06 single point with band energies (14 atoms, 50 k-points, bands at 4 k-points): 29 s on 16 vCPUs (AMD EPYC).", "Our DFT code, r²SCAN single point with band energies (14 atoms, 196 k-points, bands at 4 k-points): 10 s on 4 vCPUs (AMD EPYC).", "Our DFT code, r²SCAN DFPT Γ-point phonons, permittivity and Born charges with their ground state (14 atoms, 4×4×4 k-mesh, further k-points of its own for the field's response): 13 s on 16 vCPUs (AMD EPYC).", "pydefect, finite-size charge corrections, 18 runs: 2 to 3 s each on 4 vCPUs, summing to 43 s.", "Its runs, timed or not, include those on the perfect crystal, and any on an element, but not those behind its hull of competing phases."]}}